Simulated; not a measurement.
{"formula": "CuBe2GaS4", "space_group": "I-42m", "property": "band gap under pressure", "method": {"name": "r²SCAN, from cells of slightly less and more volume with the shape and atoms relaxed, at 0 K", "program": "dft", "known_error": "In our tests of r²SCAN on nine mostly stiff crystals without moments, the gap's dE/d ln V was on average 1.0 eV from the measured one and its dE/dP 7 meV per GPa, though a soft crystal's error per GPa can be many times that."}, "notes": ["The remaining notes are on the crystal's structure and ground state.", "r²SCAN puts Cu's and Ag's filled d levels too high, so such a compound's gap is typically 0.6 to 1.1 eV too narrow, and can close."], "caution": "Some of these results are doubtful; see the notes after them.", "values": {"gap_slope_with_pressure_meV_per_GPa": 1.1, "gap_slope_with_log_volume_eV": -0.1, "least_direct_gap_slope_with_log_volume_eV": null, "hydrostatic_bulk_modulus_GPa": 92.4}, "structure": {"cell": {"a": 5.076, "c": 10.202}, "sites": [["Cu", "2a", 0, 0, 0], ["Be", "4d", 0, 0.5, 0.25], ["Ga", "2b", 0, 0, 0.5], ["S", "8i", 0.2495, 0.2495, 0.1363]], "relaxed_in": "r²SCAN", "starting_structure": "a calculated one, made by putting other elements into a structure from the Materials Project or the Crystallography Open Database and relaxing it with the learned potential PET-OMat"}, "ground_state": {"method": "r²SCAN", "program": "dft", "energy_above_hull_meV_per_atom": 27, "band_gap_eV": 2.48, "magnetic_order": "none"}, "notes_on_the_results": {"notes": ["With 2% less and more volume (steps of 0.02 in ln V), and the shape and atoms relaxed, the pressure changes by +1.92 and −1.77 GPa, which is a bulk modulus of 92.4 GPa. Each 1% of volume changes a by 0.35% and c by 0.30%.", "The r²SCAN gap changes by 0 meV when squeezed and by −4 meV when stretched, so dE/d ln V is −0.10 eV and dE/dP is 1.1 meV per GPa. The two sides differ, so that slope is rough.", "The least direct gap changes by +17 meV when squeezed and by −35 meV when stretched. Those make no single slope. The squeezed side alone gives a dE/d ln V of −0.85 eV and the stretched side −1.76, and neither counts as a result.", "A slope of under 1 eV in the volume is within the method's error, so even its sign is unsure."]}, "run_times": {"this_property": ["r²SCAN relaxation in a fixed cell, 5 runs (8 atoms, 288 k-points): from 10 s (1 step) to 18 s (3 steps) on 4 vCPUs (AMD EPYC), summing to 67 s.", "r²SCAN single point with band energies, 3 runs (8 atoms, 75 k-points, bands at 22 k-points): 7 to 8 s each on 4 vCPUs (AMD EPYC), summing to 22 s.", "Together these used 5.9 vCPU-minutes."]}}